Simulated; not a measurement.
{"fragment": "cyclo[CH2CH2CH2CH2CH2]", "formula": "C5H10", "face": "ZrSi₂(021)", "about": "Part of a network of reactions for the thermal atomic layer deposition of ZrSi2 on itself. The slab was cut from the crystal at rev-vdW-DF2's lattice (a = 3.698, b = 14.789, c = 3.674 Å), and is 8.9 Å thick, with its lowest 56% of atoms held and Si outermost. In rev-vdW-DF2 it had the lowest surface energy, by only 2.8%, of 36 endings of 9 low-index faces that aren't polar, each in its smallest cell, at chemical potentials midway between those of the film's equilibria with its two neighbouring solids. In rev-vdW-DF2's tests of this slab with Cl, CO and an adatom, a finer k-mesh than the energies' moved an energy of adsorption by up to 0.02 eV (1.3%), a wider cell (where the site was the same) by 0.03 eV (2.3%), and more held layers by 0.10 eV (7.1%), where the percentages are of those energies' mean size. By rev-vdW-DF2's static energies this ending would take up more Si even at the film's Si-poor limit, so a lone fragment here binds to a face that would probably be partly covered.", "method": "Plane-wave PAW DFT. rev-vdW-DF2 made the structures and vibrations, from starts that learned potentials proposed, and r²SCAN+rVV10, optB88-vdW and RPBE are single points on those structures. optB88-vdW is close kin to rev-vdW-DF2, so their agreement shows little, and RPBE has no dispersion, so it binds large fragments too weakly. A star marks what is adsorbed. Each fragment is alone in its cell on a clean face, where a film that grows is crowded and rough. Energies are electronic, with no zero-point energy unless they say so. The slab is Zr18Si36, with its lowest 30 atoms held, in a cell of 0.92 nm² by 27.5 Å, with a dipole correction. Its k-mesh is 2×2 shifted for structures and 3×3 for energies, which are extrapolated from a Gaussian smearing of 0.2 eV. Each energy had a search for lower electronic states. rev-vdW-DF2's also tested for a magnet, and the other methods have spin only where it found one. Free molecules and solids were relaxed in rev-vdW-DF2 too, in cells and meshes of their own, and each method has one cutoff for them and the slab. Atoms count as bonded within 1.22 times the sum of their covalent radii plus 0.1 Å, and hollows of different stacking aren't told apart. Wavenumbers are with the slab held still, so by the reduced mass the stretch of a bond to one of its atoms is too low, by up to about half where that atom is much the lighter.", "search": "The learned potential PET-MAD relaxed 112 starts, which were made by docking it at random sites. It then tried 96 changes to the lowest. Another learned potential relaxed 144 more starts. DFT relaxed 5 of the proposed structures.", "known_errors": ["Against 9 binding energies of H, O and small molecules on Ru, Rh and Ir, derived from measurements, the mean absolute error was 0.33 eV (29% of the mean size) in rev-vdW-DF2, 0.49 (43%) in r²SCAN+rVV10, 0.33 (29%) in optB88-vdW and 0.29 (25%) in RPBE. In rev-vdW-DF2, all of them were too strong. RPBE's error is mostly that of NH₃ and two alkanes, which it binds too weakly or not at all. In rev-vdW-DF2, 7 differences between them of over 0.2 eV (0.61 on average) were 25% off, and 100% had the right sign. So rev-vdW-DF2 missed our pass mark (0.2 eV and 25%, with differences under 50% off and 85% right in sign). Trends between faces are barely tested. No measured case had a halogen, a precursor or a large ligand, or was on Mo or a compound.", "A random 75 early fragments were searched again, about three times as hard and from another seed. In rev-vdW-DF2 that found a state over 0.1 eV lower (3% of a mean formation energy) in 6 of them, by at most 0.8 eV. The larger ones among them had had about 50 to 65 starts on PET-MAD, where later ones have 112."], "adsorption_energy_eV": {"reaction": "cyclo[CH2CH2CH2CH2CH2](g) → cyclo[CH2CH2CH2CH2CH2]*", "rev-vdW-DF2": -0.41, "r²SCAN+rVV10": -0.42, "optB88-vdW": -0.5, "RPBE": 0.25, "range": "0.75 eV, 190% of their mean size (0.09 eV without RPBE)", "signs": "differ, but only by RPBE's"}, "formation_energy_eV": {"reaction": "5 CH4(g) → cyclo[CH2CH2CH2CH2CH2]* + 5 H2(g)", "rev-vdW-DF2": 3.05, "r²SCAN+rVV10": 3.51, "optB88-vdW": 2.98, "RPBE": 4.35, "range": "1.37 eV, 39% of their mean size (0.53 eV without RPBE)", "signs": "agree"}, "desorption": {"about": "Whole, by detailed balance with an ideal gas, assuming that every collision sticks with no barrier, on 15 sites a nm². It may react sooner. The adsorbate's atoms vibrate harmonically on a rigid slab, with imaginary modes and those under 50 cm⁻¹ raised to that, which understates the entropy of what is loosely bound.", "°C": [200, 300, 400], "rev-vdW-DF2_zero_point_change_on_adsorbing_eV": -0.0, "free_energy_of_adsorption_at_10_Pa_eV": {"rev-vdW-DF2": [0.75, 0.98, 1.21], "r²SCAN+rVV10": [0.74, 0.97, 1.2], "optB88-vdW": [0.66, 0.89, 1.12]}, "log10_rate_constant_per_s": {"rev-vdW-DF2": [11.9, 12.5, 12.9], "r²SCAN+rVV10": [11.8, 12.5, 12.9], "optB88-vdW": [11.0, 11.8, 12.3], "range": [0.9, 0.7, 0.6]}, "unbound_at_this_structure_or_too_weakly_bound_for_a_rate_in": ["RPBE"]}, "in_rev-vdW-DF2": {"bonded": "no bond to the slab", "bonds_to_the_slab_Å": "none, and the nearest contact is 2.87 Å", "own_bonds_Å": {"C1–C4": 1.54, "C4–C7": 1.53, "C7–C10": 1.53, "C1–C13": 1.56, "C10–C13": 1.54}, "bader_charge_e": -0.07, "bader_charges_e": {"C1": 0.03, "C4": 0.03, "C7": 0.04, "C10": 0.03, "C13": 0.03}, "work_function_eV": {"clean": 4.95, "with_it": 4.71}, "largest_move_of_a_slab_atom_Å": 0.03, "wavenumbers_cm-1": "27 42 55 61 72 86 105 270 534 603 738 797 841 871 885 895 936 967 1015 1029 1136 1159 1176 1193 1235 1252 1263 1281 1298 1299 1397 1428 1431 1434 1455 2778 2905 2927 2930 2947 2964 2968 2978 2982 2993", "poses_and_their_eV_above_it_on_the_structures_mesh": [["no bond to the slab", 0.0], ["no bond to the slab", 0.02]], "structure_Å": "C1 0.00 0.00 3.13; H2 -0.23 -0.75 2.35; H3 0.31 -0.56 4.03; C4 1.13 0.95 2.67; H5 1.13 1.01 1.56; H6 2.13 0.61 2.97; C7 0.74 2.32 3.23; H8 1.25 3.15 2.72; H9 1.01 2.38 4.30; C10 -0.78 2.34 3.06; H11 -1.02 2.54 2.00; H12 -1.28 3.12 3.66; C13 -1.22 0.91 3.44; H14 -2.12 0.60 2.88; H15 -1.47 0.86 4.51"}, "run_times": ["a search for a fragment's poses with the learned potential PET-MAD (69 atoms): 786 s on 16 vCPUs (Intel Xeon).", "relaxations with a learned potential, and not DFT (69 atoms): 27 s on one shared H100.", "rev-vdW-DF2 relaxation of a slab, 6 runs (54 to 69 atoms): 18 to 175 s each on 16 vCPUs (AMD EPYC, Intel Xeon).", "rev-vdW-DF2 single point on a slab, with a search for lower electronic states, 3 runs (54 to 69 atoms): 10 to 330 s each on 16 vCPUs (AMD EPYC, Intel Xeon).", "r²SCAN+rVV10 single point on a slab, with a search for lower electronic states, 2 runs (54 to 69 atoms): 92 to 227 s each on 16 vCPUs (AMD EPYC, Intel Xeon).", "optB88-vdW single point on a slab, with a search for lower electronic states, 2 runs (54 to 69 atoms): 75 to 90 s each on 16 vCPUs (Intel Xeon).", "RPBE single point on a slab, with a search for lower electronic states, 2 runs (54 to 69 atoms): 16 to 42 s each on 16 vCPUs (AMD EPYC, Intel Xeon).", "rev-vdW-DF2 force constants of an adsorbate by finite differences in the DFT code, 3 runs (69 atoms): 261 to 345 s each on 16 vCPUs (AMD EPYC, Intel Xeon)."]}